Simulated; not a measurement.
{"formula": "Ag2NiO3", "space_group": "P-3m1", "property": "magnetic moments under pressure", "method": {"name": "r²SCAN+U (U = 2.4 eV on Ni), from cells of slightly less and more volume with the shape and atoms relaxed, at 0 K", "program": "dft", "known_error": "In our tests of r²SCAN on three strongly magnetic metals, the net moment's fall with pressure was within 12% of the measured one in two of them, but three times too small in YFe₂, and in 29 crystals whose d ln m/d ln V was 1 or more, another meta-GGA found no magnetic order in half, and typically differed by a factor of two in the rest."}, "notes": ["The remaining notes are on the crystal's structure and ground state.", "A non-collinear magnetic order, of which none was calculated, may be lower.", "r²SCAN+U can choose the wrong magnetic order, or give one to a crystal that really has none."], "caution": "The crystal's structure or ground state is in some doubt; see the notes after the results.", "structure": {"cell": {"a": 3.053, "c": 8.335}, "sites": [["Ag", "2d", "1/3", "2/3", 0.3219], ["Ni", "1a", 0, 0, 0], ["O", "1b", 0, 0, 0.5], ["O", "2d", "1/3", "2/3", 0.8746]], "relaxed_in": "r²SCAN+U (U = 2.4 eV on Ni)", "starting_structure": "a calculated one from the Open Quantum Materials Database"}, "values": {"log_moment_slope_with_log_volume": 0.59, "hydrostatic_bulk_modulus_GPa": 158}, "ground_state": {"method": "r²SCAN+U", "program": "dft", "energy_above_hull_meV_per_atom": 127, "magnetic_order": "ferrimagnetic"}, "notes_on_the_results": {"notes": ["With 2% less and more volume (steps of 0.02 in ln V), and the shape and atoms relaxed, in the same magnetic order, the pressure changes by +3.32 and −3.01 GPa, which is a bulk modulus of 158 GPa. Each 1% of volume changes a by 0.39% and c by 0.22%.", "The integral of the spin density's size, which is 0.54 μB per atom, changes by −1.18% when squeezed and by +1.17% when stretched, so d ln m/d ln V is 0.59.", "The remaining notes are on the crystal's structure and ground state.", "The crystal comes out as a metal with its U, which suits insulators: a U favours moments, and an order of charges or orbitals that would open a gap can be missed."]}, "run_times": {"this_property": ["r²SCAN+U relaxation in a fixed cell, 5 runs (6 atoms, 1,536 k-points, spin-polarised): from 11 s (1 step) to 29 s (3 steps) on 16 vCPUs (Intel Xeon), summing to 97 s."]}}